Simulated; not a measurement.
{"formula": "C12H12CdO6", "space_group": "C2/c", "property": "Bader charges", "method": {"name": "r²SCAN+rVV10, with Bader's analysis of the density", "program": "our DFT code", "known_error": "In our tests on over 100 crystals, our DFT code's and VASP's mean charges of an element differed by 0.01 e in the median, and by about 0.3 e at most, in perchlorates, where our DFT code's match a calculation with all the electrons."}, "notes": ["Sites are numbered by element in the order of the structure's list, and are given only where an element's atoms differ by 0.05 e or more.", "A Bader charge is not an oxidation state: in a salt it's usually smaller, and in an alloy it also counts how the atoms share the space.", "Our own script averages the atoms' charges, and gives any maximum of the density on a bond between two like atoms of a non-metal or metalloid to those atoms.", "The remaining notes are on the crystal's structure and ground state.", "The gap in r²SCAN+rVV10 is typically 20 to 30% too narrow, by our tests."], "structure": {"cell": {"a": 11.778, "b": 5.255, "c": 18.97, "beta": 95.99}, "sites": [["Cd", "4e", 0, 0.1488, 0.25], ["H", "8f", 0.0418, 0.1838, 0.4873], ["H", "8f", 0.0557, 0.1675, 0.9151], ["H", "8f", 0.0617, 0.2902, 0.6799], ["H", "8f", 0.125, 0.5143, 0.5681], ["H", "8f", 0.1811, 0.1446, 0.7029], ["H", "8f", 0.2153, 0.2114, 0.1409], ["C", "8f", 0.1302, 0.507, 0.8295], ["C", "8f", 0.1335, 0.2116, 0.4938], ["C", "8f", 0.1464, 0.1426, 0.9109], ["C", "8f", 0.1804, 0.3993, 0.5388], ["C", "8f", 0.1953, 0.3017, 0.8675], ["C", "8f", 0.2014, 0.0578, 0.4544], ["O", "8f", 0.0247, 0.5406, 0.8371], ["O", "8f", 0.0973, 0.1236, 0.6912], ["O", "8f", 0.1794, 0.348, 0.2887]], "relaxed_in": "r²SCAN+rVV10", "starting_structure": "a measured one from the Crystallography Open Database"}, "values": {"mean_charges_e": {"Cd": 1.39, "H": 0.26, "C": 0.25, "O": -1.26}, "charges_of_unlike_sites_e": {"H1": 0.04, "H2": 0.07, "H3": 0.64, "H4": 0.07, "H5": 0.66, "H6": 0.09, "C1": 1.63, "C2": -0.03, "C3": -0.04, "C4": -0.03, "C5": -0.02, "C6": 0.01}, "mean_basin_volumes_Å3": {"Cd": 15.7, "H": 4.7, "C": 9.9, "O": 16.5}}, "ground_state": {"method": "r²SCAN+rVV10", "program": "our DFT code", "energy_above_hull_meV_per_atom": 148, "magnetic_order": "none"}, "notes_on_the_results": {"notes": ["The remaining notes are on the crystal's structure and ground state.", "Its volume ends 7% smaller than in the measured structure from which it began. The calculation leaves out thermal and zero-point expansion."]}, "run_times": {"this_property": ["Our DFT code, r²SCAN+rVV10 single point with Bader charges (62 atoms, 80 k-points): 35 s on 16 vCPUs (AMD EPYC)."]}}